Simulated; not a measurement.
{"title": "Sc dissolved in NbC", "series": ["Guests in NbC, on the Nb site", "Sc in conducting carbides, on a metal's site"], "method": "Plane-wave PAW DFT in our DFT code, in a neutral periodic cell of the ideal crystal, of fixed size, at 0 K, with no zero-point energy or spin–orbit coupling. The learned potential PET-OMat-S 1.0 proposed starting structures, and gives none of the values. r²SCAN relaxed them with quicker settings: a 2×2×2 k-mesh, a smearing of 0.2 eV, coarser grids, larger cores for a host's late metals, and plane waves that fade out around 390 eV. r²SCAN's energies are single points at those structures, on a 5×5×5 mesh (interpolated from a coarser one) with that cutoff at 390 eV and a search for lower electronic and magnetic states, and are extrapolated from a smearing of 0.1 eV to none. PBEsol, RPBE and optB86b-vdW gave single points on the coarse mesh, with spin only where r²SCAN has moments and with those structures stretched to each one's own lattice, and take r²SCAN's correction for the mesh.", "definitions": "A solution energy is that of putting one guest atom in the crystal, and is positive where that costs energy. The guest comes from hexagonal close-packed Sc. A removed host atom goes to a reservoir at either of two limits. Each is where the host meets that pure element (body-centred cubic Nb; diamond) or, if that comes first, where the other element's vacancies cost nothing. Each method has its own limits, which are named as in r²SCAN. These are outer bounds, which ignore antisites, the host's other compounds and any that the guest would form. A relaxation volume is by how much the defect would swell a free crystal, from the cell's pressure. The strain energy is roughly what that swelling would take off the solution energy, and hasn't been taken off. A route's highest saddle includes the making of any vacancy, and so is its activation energy in equilibrium, along its easiest direction. Routes and sites that aren't listed aren't compared, and may be lower.", "known_errors": "These solution energies haven't been checked against measurements. In compounds, activation energies were on average 51% off the measured ones, and 9 of 10 were too high. That misses our mark for the values. In tests, a final mesh 1.6 times as dense moved 9 solution energies by 0.03 eV on average (0.9% of their size, and 0.06 eV at most). Cells of twice the size moved 15 solution energies by 0.05 eV on average (1.4% of their size, and 0.19 eV at most). VASP in our DFT code's place moved 9 solution energies by 0.01 eV on average (0.3% of their size, and 0.03 eV at most).", "doubts": ["Some of these results are doubtful; see the notes after them."], "host": {"name": "NbC", "structure": "rock salt", "space_group": "Fm-3m (225)", "r²SCAN lattice constants, Å": [4.482, 4.482, 4.482], "r²SCAN bulk modulus, GPa": 311, "supercell": "128 sites, at least 12.68 Å from their images", "formation energy, eV per atom": {"r²SCAN": -0.69, "PBEsol": -0.63, "RPBE": -0.61, "optB86b-vdW": -0.65}, "r²SCAN mean Bader charges, e": {"Nb": 1.85, "C": -1.85}, "r²SCAN chemical potentials, in eV from the pure elements'": {"Nb-rich (where C vacancies cost nothing)": {"Nb": -1.32, "C": -0.06}, "C-rich": {"Nb": -1.38, "C": 0.0}}}, "sites": {"on the Nb site": {"solution energy, eV": {"against pure Nb": {"r²SCAN": -0.93, "PBEsol": -0.69, "RPBE": -0.66, "optB86b-vdW": -0.83}, "Nb-rich (where C vacancies cost nothing)": {"r²SCAN": -2.25, "optB86b-vdW": -2.0}, "C-rich": {"r²SCAN": -2.32, "optB86b-vdW": -2.13}}, "agreement": "r²SCAN, PBEsol, RPBE and optB86b-vdW put its value against pure Nb from -0.93 to -0.66 eV, a spread of 29% of r²SCAN's value.", "in r²SCAN": {"guest's nearest atoms' distances, Å": {"C": [2.26, 2.26, 2.26, 2.27, 2.27, 2.28]}, "guest's Bader charge, e": 1.7, "guest's Bader volume, Å³": 8.5, "guest's moment, μB": 0.0, "relaxation volume, Å³": 1.2, "those distances in the perfect crystal, Å": {"C": [2.24, 2.24, 2.24, 2.24, 2.24, 2.24]}, "guest's distance from the site, Å": 0.02, "largest move of a host atom, Å": 0.03, "strain energy of the fixed cell, eV": 0.0, "atoms around the guest (x y z from it, Å)": "C -2.26 0.01 0.01; C 0.01 -2.26 0.01; C 0.01 0.01 -2.26; C 0.01 0.01 2.27; C 0.01 2.27 0.01; C 2.28 0.01 0.01; Nb 2.23 0.03 2.23; Nb 2.23 2.23 0.03; Nb 0.03 2.24 2.24; Nb -2.22 2.26 -0.01; Nb 0.02 -2.24 -2.24; Nb -2.22 -0.01 2.26; Nb -0.01 -2.22 2.26; Nb -0.01 2.26 -2.22; Nb 2.26 -0.01 -2.22; Nb -2.24 -2.24 0.02; Nb -2.24 0.02 -2.24; Nb 2.26 -2.22 -0.01"}}}, "compared": {"Nb-rich (where C vacancies cost nothing)": {"each route's highest saddle over the guest on its lowest site, eV": {"by Nb vacancies": {"r²SCAN": 8.22, "optB86b-vdW": 8.81}}}, "C-rich": {"each route's highest saddle over the guest on its lowest site, eV": {"by Nb vacancies": {"r²SCAN": 8.16, "optB86b-vdW": 8.68}}}}, "notes_on_the_results": {"doubts": ["In PBEsol and RPBE, unlike r²SCAN, this ideal crystal would gain by forming vacancies or its elements at any chemical potentials, so they have no values at the limits. In PBEsol that may come only from a slight distortion of the perfect supercell.", "The route by Nb vacancies has doubts, which its own record lists."]}, "run_times": ["r²SCAN relaxation of the perfect supercell, in our DFT code (128 atoms): 99 s on 16 vCPUs (AMD EPYC).", "r²SCAN single points at the full cutoff, on the fine mesh with a search for lower electronic states, and on the coarse mesh, in our DFT code (128 atoms): 658 s on 16 vCPUs (AMD EPYC).", "single points in PBEsol, RPBE, optB86b-vdW, in our DFT code (128 atoms): 96 s on 8 vCPUs (AMD EPYC).", "relaxations of a reference crystal or molecule in each functional, in our DFT code, 8 runs (1 to 8 atoms): 4 to 11 s each on 8 vCPUs (AMD EPYC).", "a search for single sites' forms with the learned potential PET-OMat-S 1.0, which only proposes structures (128 atoms): 58 s on 4 vCPUs (AMD EPYC).", "r²SCAN relaxations of one site, in our DFT code (128 atoms): 230 s on 8 vCPUs (AMD EPYC 9755).", "r²SCAN single points at the full cutoff, on the fine mesh with a search for lower electronic states, and on the coarse mesh, in our DFT code (128 atoms): 30 s on one H100.", "single points in PBEsol, RPBE, optB86b-vdW, in our DFT code (128 atoms): 15 s on one H100."]}